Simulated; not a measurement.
{"formula": "K3Br2Cl", "space_group": "P-3m1", "property": "relaxed structure and formation energy", "method": {"name": "r²SCAN+rVV10", "program": "dft"}, "notes": ["A learned potential took the relaxation's first steps, and DFT finished it. No distortion of lower symmetry was looked for, except any that an order of spins or orbitals brings, so the crystal may be unstable against one.", "The hull is built from a list of measured and predicted phases of these elements, in the same method. Most of those were relaxed by a learned potential and then loosely by DFT, which in a few left the potential's cell as it was.", "A label such as K1 counts that element's sites, in the structure's order.", "The formation energy is relative to bcc K, solid Br₂ and Cl₂ molecules.", "Our list of phases has no other structure of this formula, so none was compared.", "The gap of a halide in r²SCAN+rVV10 is typically 25 to 35% too narrow, by our tests."], "structure": {"cell": {"a": 4.551, "c": 11.153}, "sites": [["K", "1a", 0, 0, 0], ["K", "2d", "1/3", "2/3", 0.3444], ["Br", "2d", "1/3", "2/3", 0.8277], ["Cl", "1b", 0, 0, 0.5]], "relaxed_in": "r²SCAN+rVV10", "before_relaxation": {"source": "a calculated one from the Open Quantum Materials Database", "space_group": "P-3m1", "cell": {"a": 4.62, "c": 11.417}, "sites": [["K", "1a", 0, 0, 0], ["K", "2d", "1/3", "2/3", 0.3451], ["Br", "2d", "1/3", "2/3", 0.8279], ["Cl", "1b", 0, 0, 0.5]]}}, "values": {"formation_energy_eV_per_atom": -2.08, "energy_above_hull_meV_per_atom": 2, "cohesive_energy_eV_per_atom": 3.25, "band_gap_eV": 5.13, "gap_is_direct": true, "least_direct_gap_eV": 5.13, "density_g_per_cm3": 2.59, "volume_Å3_per_atom": 33.35, "magnetic_order": "none", "dimensions_of_bonding": 3, "is_polar": false, "nearest_neighbours_Å": {"K–Cl": 3.15, "K–Br": 3.25}, "neighbours": {"K1": "6 Br at 3.26 Å [KBr₆ octahedron]", "K2": "3 Cl at 3.15 Å and 3 Br at 3.25 Å [KCl₃Br₃ octahedron]", "Br": "6 K (3 at 3.25 and 3 at 3.26 Å)", "Cl": "6 K at 3.15 Å"}, "lowest_mixture_of_other_formulas": [{"formula": "KBr", "space_group": "Fm-3m", "share_of_atoms": 0.667, "formation_energy_eV_per_atom": -1.979, "structure_is_from": "the Materials Project"}, {"formula": "KCl", "space_group": "Fm-3m", "share_of_atoms": 0.333, "formation_energy_eV_per_atom": -2.288, "structure_is_from": "the Materials Project"}], "energy_above_that_mixture_meV_per_atom": 2}, "notes_on_the_results": {"notes": ["The relaxed crystal is itself among the listed phases, one from OQMD.", "No moments survive from a start with parallel spins.", "The band gap is direct, at Γ."], "on_the_method": {"known_error": "On compounds with a large volume per atom in our tests, it missed measured formation enthalpies by 0.06 eV per atom and volumes by 1.7% on average. Its competing phases and elements may have used any of our builds. Put on one zero, their energies agreed within 0.13 meV per atom in nine of ten, but about one magnetic run in fifty ended in another state."}}, "run_times": {"relaxation_and_ground_state": ["The learned potential PET-MAD, first guess at the structure, which DFT may not use (6 atoms): 14 s on 4 vCPUs (AMD EPYC).", "r²SCAN+rVV10 single point, 2 runs (6 atoms): 7 s (243 k-points) and 12 s (50 k-points, spin-polarised) on 4 vCPUs (Intel Xeon).", "r²SCAN+rVV10 relaxation (6 atoms, 50 k-points, 5 steps): 16 s on 4 vCPUs (Intel Xeon).", "r²SCAN+rVV10 single point with band energies, 2 runs (6 atoms, 50 k-points): 9 s (bands at 3 k-points) and 13 s (bands at 51 k-points) on 4 vCPUs (Intel Xeon).", "Together these used 4.7 vCPU-minutes."]}}